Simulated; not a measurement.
{"formula": "TbRuSi", "space_group": "Pnma", "property": "optical response and colour of a metal", "method": {"name": "r²SCAN", "program": "our DFT code", "known_error": "In our tests on 21 metals, its reflectance near 633 nm missed the measured one by 4 percentage points in the median, but by 19 to 28 in copper, TiN and AuAl₂, and in an earlier test by 38 in VN."}, "notes": ["The spectrum is that of independent particles, without local fields or spin–orbit coupling. The free electrons' damping isn't calculated, but taken as 0.1 eV. The transitions between bands are smeared by 0.1 eV, and their lifetimes, which would smooth peaks and dips, are left out.", "A reflectance is a flat surface's at normal incidence, and the colour is that of its mirror reflection in daylight. They and ε are means over polarisations. The film is free-standing and has that mean ε, and the sunlight is AM1.5G. The sphere is far smaller than the wavelength, and a value for a range is a mean over photon energy.", "The 4f electrons of Tb are held in the core, so every transition from or to them is missing.", "The lowest plasmon is taken as the first energy at which ε₁ rises through zero with an ε₂ under 2, or under 5 if that zero is sharp. The strongest peak of energy loss can lie far higher. Over 8 eV ε₁ often grazes zero, so the plasmon can be many eV wide, and another zero could have counted. Its energy hasn't been tested against measurement.", "The remaining notes are on the crystal's structure and ground state.", "A real form can lie above another if it is made at high pressure or temperature. DFT can also misrank two forms, as r²SCAN puts rutile above anatase, and hcp Co above bcc.", "Tb is calculated as trivalent, with its 4f electrons held in the core, so their moment and levels are left out. Its PAW file is pslibrary's, regenerated with an added f projector that was set by agreement with VASP."], "caution": "The crystal's structure or ground state is in some doubt; see the notes after the results.", "structure": {"cell": {"a": 7.021, "b": 4.362, "c": 7}, "sites": [["Tb", "4c", 0.0181, 0.25, 0.1856], ["Ru", "4c", 0.3491, 0.25, 0.932], ["Si", "4c", 0.1929, 0.25, 0.6068]], "relaxed_in": "r²SCAN", "starting_structure": "a calculated one from the Materials Project"}, "values": {"unscreened_plasma_energy_of_free_electrons_eV": 2.86, "least_unscreened_plasma_energy_over_polarisations_eV": 2.01, "polarisation_of_plasmon_and_onset": "along b", "lowest_plasmon_eV": 17.58, "interband_onset_eV": null, "reflectance_percent": {"450 nm": 46, "550 nm": 45, "633 nm": 50, "650 nm": 51}, "permittivity_at_633_nm": {"ε1": 4.3, "ε2": 19}, "interband_ε2": {"0.5 eV": 39, "0.75 eV": 31, "1 eV": 25, "1.25 eV": 22, "1.5 eV": 20, "2 eV": 19, "3 eV": 15, "5 eV": 9.6}, "colour_CIELAB": {"L*": 74, "a*": 4, "b*": 0, "C*": 4}, "sunlight_absorbed_by_an_opaque_piece_percent": 49, "daylight_through_a_10_nm_film_percent": 28, "width_of_hyperbolic_range_eV": 0.0, "absorption_of_a_small_sphere_in_water_um2_per_um3": {"400 to 700 nm": 13, "700 to 1350 nm": 5.4}, "mean_interband_ε2_from_800_to_2500_nm": 26}, "ground_state": {"method": "r²SCAN", "program": "our DFT code", "energy_above_hull_meV_per_atom": 17, "magnetic_order_without_4f_moments": "none"}, "notes_on_the_results": {"notes": ["The free electrons' plasma energy is 2.86 eV (2.0 along a, 3.3 along b and 3.1 along c). The plasmon is given for light polarised along b, where the crystal conducts best. That polarisation's ε₁ first rises through zero at 0.90 eV, but with an ε₂ of 21 that is too damped to count as a plasmon. The lowest zero that is sharp, or has little loss, is the plasmon at 17.58 eV.", "For light polarised along b, the ε₂ of the transitions between bands is already over 1 at 0.3 eV, the lowest energy that is looked at, so no onset is given. A clear window, in which it stays under 1 just above the plasmon, is looked for only where the plasmon lies under 5 eV.", "At 633 nm, depending on the polarisation, it reflects 51% along a, 48% along b and 52% along c, a contrast of 4 points.", "The absorption of a small sphere of it in water has no strong, clear peak between 0.5 and 5 eV, but rises to 45 μm² per μm³ by 5 eV. The sphere's plasmon needs ε₁ near −3.5 and a small ε₂.", "From 5.08 eV to 6.18 eV, ε₁ is negative for one polarisation and positive for another, and that is the widest of several such stretches. But to count as hyperbolic it has to be larger in size than ε₂ in both, and no such range is 0.05 eV wide. Within that stretch it comes nearest at 5.53 eV, where ε is −1.5 + 8.9i along a, 1.5 + 8.9i along b and −0.87 + 9.2i along c.", "The remaining notes are on the crystal's structure and ground state.", "The crystal lies 17 meV per atom above another structure of this formula, one built by analogy with a form of GdRuSi, in space group P4/nmm."]}, "run_times": {"this_property": ["Our DFT code, r²SCAN single point with independent-particle optics (12 atoms, 300 k-points, 104 empty bands): 30 min on 4 vCPUs (AMD EPYC)."]}}